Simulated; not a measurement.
{"series": "Wet etching by peracetic acid, as an oxidant, with 3 further water molecules: Ge–GeH₃, with F or GeH₃ on the centre", "what_changes": "the number of GeH₃ groups on the centre", "about": "These values are gathered from the members' own records, and the series may have further members that aren't given here. A pair of members is compared in the methods that have both. The methods disagree on it if two put it in opposite orders, each by more than any stated margin, and it's otherwise too close to tell if one is within that margin. Signs are counted likewise. A percentage is null where the mean size is within the margin. Agreement between methods doesn't show that they're right.", "quantities": [{"quantity": "the free-energy barrier at 25 °C, in kJ/mol, as the largest rise from the separate reactants, their complex or an intermediate", "methods_and_checks": ["Each cluster is a free molecule, whose name gives the bond that breaks after a dash, or as atoms 1 and 2 of its SMILES, and one step's rate isn't a film's etch rate. The functionals' values are def2-TZVPD single points by PySCF 2.15.1, in SMD water unless another continuum is named, on B3LYP-D4's structures, which a learned potential proposed, and with B3LYP-D4's vibrations. Any CCSD(T) is Psi4 1.11's DLPNO, with MP2's correction to the basis limit and ωB97M-V's solvation. The separate reactants are the cluster alone, and the etchant with its waters, each at 1 mol/L but for water, which is pure. Every method's barrier is along the path whose top is the lowest found by ωB97M-V, though it may start from a minimum beside that path, and every method's highest free energy is on that same path, which needn't be the lowest by the other methods. These calculations missed their check against measurements. ωB97M-V's barriers are 13 kJ/mol (17%) off on average for molecules in water, and order 49 of 53 clearly different pairs rightly, but its differences are about as far off as the measured ones are large. Against films' etch rates it's 27 kJ/mol (30%) off for Si, Ge and their compounds, and 44 (54%) too low for metals' oxides. It orders only 24 of 35 clear pairs of films rightly, and wrongly makes nitride faster than silica in dilute HF, and Ge slower than Si in H₂O₂.", "In our oxidations by peroxides, ωB97M-V is on average 14 kJ/mol (about 12% of the barrier) above CCSD(T) at 100 highest saddles whose O–O is over 1.7 Å, by up to 49, but on average level with it at 292 shorter ones. So a barrier with a long O–O is probably too high, and its choice between two mechanisms with unlike O–O lengths is unreliable.", "The products' complex is the lowest oxidised form that was found, which may lie further steps beyond the last saddle."], "members": [{"member": "GeF₃–GeH₃", "note": "Oxidation in several steps. Its record lists a doubt.", "ωB97M-V": 78.0, "PBE0-D3(BJ)": 77.6, "LC-ωPBE-D3(BJ)": 113.9, "ωB97M-V in C-PCM": 79.1}, {"member": "Ge(GeH₃)F₂–GeH₃", "note": "Oxidation in several steps.", "ωB97M-V": 112.6, "PBE0-D3(BJ)": 96.1, "r²SCAN-D4": 57.0, "LC-ωPBE-D3(BJ)": 131.9, "ωB97M-V in C-PCM": 122.4}, {"member": "Ge(GeH₃)₂F–GeH₃", "note": "Oxidation in one step.", "ωB97M-V": 128.0, "PBE0-D3(BJ)": 114.4, "r²SCAN-D4": 77.5, "LC-ωPBE-D3(BJ)": 148.4, "ωB97M-V in C-PCM": 143.7}, {"member": "Ge(GeH₃)₃–GeH₃", "note": "Oxidation in one step. Its record lists a doubt.", "ωB97M-V": 150.0, "PBE0-D3(BJ)": 130.0, "r²SCAN-D4": 94.1, "LC-ωPBE-D3(BJ)": 176.0, "ωB97M-V in C-PCM": 173.4}]}, {"quantity": "the path's highest free energy above the separate reactants at 25 °C, in kJ/mol", "methods_and_checks": ["Each cluster is a free molecule, whose name gives the bond that breaks after a dash, or as atoms 1 and 2 of its SMILES, and one step's rate isn't a film's etch rate. The functionals' values are def2-TZVPD single points by PySCF 2.15.1, in SMD water unless another continuum is named, on B3LYP-D4's structures, which a learned potential proposed, and with B3LYP-D4's vibrations. Any CCSD(T) is Psi4 1.11's DLPNO, with MP2's correction to the basis limit and ωB97M-V's solvation. The separate reactants are the cluster alone, and the etchant with its waters, each at 1 mol/L but for water, which is pure. Every method's barrier is along the path whose top is the lowest found by ωB97M-V, though it may start from a minimum beside that path, and every method's highest free energy is on that same path, which needn't be the lowest by the other methods. These calculations missed their check against measurements. ωB97M-V's barriers are 13 kJ/mol (17%) off on average for molecules in water, and order 49 of 53 clearly different pairs rightly, but its differences are about as far off as the measured ones are large. Against films' etch rates it's 27 kJ/mol (30%) off for Si, Ge and their compounds, and 44 (54%) too low for metals' oxides. It orders only 24 of 35 clear pairs of films rightly, and wrongly makes nitride faster than silica in dilute HF, and Ge slower than Si in H₂O₂.", "In our oxidations by peroxides, ωB97M-V is on average 14 kJ/mol (about 12% of the barrier) above CCSD(T) at 100 highest saddles whose O–O is over 1.7 Å, by up to 49, but on average level with it at 292 shorter ones. So a barrier with a long O–O is probably too high, and its choice between two mechanisms with unlike O–O lengths is unreliable.", "The products' complex is the lowest oxidised form that was found, which may lie further steps beyond the last saddle."], "members": [{"member": "GeF₃–GeH₃", "ωB97M-V": 78.0, "PBE0-D3(BJ)": 77.6, "LC-ωPBE-D3(BJ)": 113.9, "ωB97M-V in C-PCM": 79.1}, {"member": "Ge(GeH₃)F₂–GeH₃", "ωB97M-V": 112.6, "PBE0-D3(BJ)": 96.1, "r²SCAN-D4": 57.0, "LC-ωPBE-D3(BJ)": 131.9, "ωB97M-V in C-PCM": 122.4}, {"member": "Ge(GeH₃)₂F–GeH₃", "ωB97M-V": 128.0, "PBE0-D3(BJ)": 114.4, "r²SCAN-D4": 77.5, "LC-ωPBE-D3(BJ)": 148.4, "ωB97M-V in C-PCM": 143.7}, {"member": "Ge(GeH₃)₃–GeH₃", "ωB97M-V": 150.0, "PBE0-D3(BJ)": 130.0, "r²SCAN-D4": 94.1, "LC-ωPBE-D3(BJ)": 176.0, "ωB97M-V in C-PCM": 173.4}]}, {"quantity": "the free energy of the whole reaction with the neutral reagent, between separate molecules with no explicit water at 25 °C, in kJ/mol", "methods_and_checks": ["Each cluster is a free molecule, whose name gives the bond that breaks after a dash, or as atoms 1 and 2 of its SMILES, and one step's rate isn't a film's etch rate. The functionals' values are def2-TZVPD single points by PySCF 2.15.1, in SMD water unless another continuum is named, on B3LYP-D4's structures, which a learned potential proposed, and with B3LYP-D4's vibrations. Any CCSD(T) is Psi4 1.11's DLPNO, with MP2's correction to the basis limit and ωB97M-V's solvation. The separate reactants are the cluster alone, and the etchant with its waters, each at 1 mol/L but for water, which is pure.", "Against eight measured equilibria, ωB97M-V's net reactions are 28 kJ/mol (109%) too favourable for the four in which HF replaces a borate's OH, and 6 (47%) off on average for the rest."], "members": [{"member": "GeF₃–GeH₃", "ωB97M-V": -331.4, "PBE0-D3(BJ)": -317.1, "r²SCAN-D4": -321.0, "LC-ωPBE-D3(BJ)": -336.0, "CCSD(T)": -341.5, "ωB97M-V in C-PCM": -336.0}, {"member": "Ge(GeH₃)F₂–GeH₃", "ωB97M-V": -379.0, "PBE0-D3(BJ)": -360.0, "r²SCAN-D4": -363.2, "LC-ωPBE-D3(BJ)": -379.4, "CCSD(T)": -383.7, "ωB97M-V in C-PCM": -372.8}, {"member": "Ge(GeH₃)₂F–GeH₃", "ωB97M-V": -369.7, "PBE0-D3(BJ)": -350.1, "r²SCAN-D4": -354.0, "LC-ωPBE-D3(BJ)": -368.1, "CCSD(T)": -372.5, "ωB97M-V in C-PCM": -363.0}, {"member": "Ge(GeH₃)₃–GeH₃", "ωB97M-V": -332.3, "PBE0-D3(BJ)": -313.3, "r²SCAN-D4": -316.9, "LC-ωPBE-D3(BJ)": -330.0, "ωB97M-V in C-PCM": -323.9}], "agreement": {"margin": 4.0, "all methods": {"on_each_member's_sign": {"agree": 4, "disagree": 0}, "on_each_pair's_order": {"agree": 5, "disagree": 0, "too_close_to_tell": 1}}, "PBE0-D3(BJ) against ωB97M-V": {"on_each_member's_sign": {"agree": 4, "disagree": 0}, "on_each_pair's_order": {"agree": 5, "disagree": 0, "too_close_to_tell": 1}, "mean_difference": 18.0, "mean_absolute_difference_as_percent_of_the_mean_size": 5.1, "mean_absolute_difference_in_changes_between_members_as_percent_of_their_mean_size": 8.8}, "r²SCAN-D4 against ωB97M-V": {"on_each_member's_sign": {"agree": 4, "disagree": 0}, "on_each_pair's_order": {"agree": 5, "disagree": 0, "too_close_to_tell": 1}, "mean_difference": 14.3, "mean_absolute_difference_as_percent_of_the_mean_size": 4.1, "mean_absolute_difference_in_changes_between_members_as_percent_of_their_mean_size": 9.2}, "LC-ωPBE-D3(BJ) against ωB97M-V": {"on_each_member's_sign": {"agree": 4, "disagree": 0}, "on_each_pair's_order": {"agree": 5, "disagree": 0, "too_close_to_tell": 1}, "mean_difference": -0.275, "mean_absolute_difference_as_percent_of_the_mean_size": 0.6, "mean_absolute_difference_in_changes_between_members_as_percent_of_their_mean_size": 12.6}, "ωB97M-V in C-PCM against ωB97M-V": {"on_each_member's_sign": {"agree": 4, "disagree": 0}, "on_each_pair's_order": {"agree": 5, "disagree": 0, "too_close_to_tell": 1}, "mean_difference": 4.17, "mean_absolute_difference_as_percent_of_the_mean_size": 1.8, "mean_absolute_difference_in_changes_between_members_as_percent_of_their_mean_size": 21.9}, "CCSD(T) against ωB97M-V": {"on_each_member's_sign": {"agree": 3, "disagree": 0}, "on_each_pair's_order": {"agree": 3, "disagree": 0}, "mean_difference": -5.87, "mean_absolute_difference_as_percent_of_the_mean_size": 1.6, "mean_absolute_difference_in_changes_between_members_as_percent_of_their_mean_size": 15.3}}}]}